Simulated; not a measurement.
{"formula": "LaPd3", "space_group": "Pm-3m", "property": "relaxed structure and ground state", "method": {"name": "LAK", "program": "VASP 6.6.1", "in_general": "The crystal is relaxed with density functional theory in VASP, a plane-wave PAW code, using LAK, a meta-GGA functional, with spin. DFT starts from a learned potential's guess (PET-MAD or PET-OMat) where that lies near the starting structure, and from the starting structure too where the guess goes far. A few collinear magnetic orders are tried wherever a moment survives, and the relaxation keeps the starting symmetry unless such an order lowers it. All this is at 0 K, for perfectly ordered crystals, without zero-point energy, spin–orbit coupling, a Hubbard U or long-range dispersion forces. VASP gives the energies, forces and stresses, and our own optimiser moves the atoms and the cell, with the stress corrected for the finite cutoff."}, "values": {"volume_Å3_per_atom": 20.2, "density_g_per_cm3": 9.42, "formation_energy_eV_per_atom": -0.769, "band_gap_eV": 0.0, "magnetic_order": "none"}, "structure": {"cell": {"a": 4.323}, "sites": [["La", "1a", 0, 0, 0], ["Pd", "3c", 0, 0.5, 0.5]], "relaxed_in": "LAK", "starting_structure": "a measured one from the Crystallography Open Database", "before_relaxation": {"space_group": "Pm-3m", "cell": {"a": 4.228}, "sites": [["La", "1a", 0, 0, 0], ["Pd", "3c", 0, 0.5, 0.5]]}}, "measured": ["Measured at an unlisted temperature: a = 4.228 Å (Croft and Levine, Journal of Applied Physics 53, 2122, 1982; COD 1523422). The relaxed volume is 6.9% larger."], "notes_on_the_results": {"notes": ["Relaxed LaPd₃: space group Pm-3m, 4 atoms in the primitive cell, 20.20 Å³ per atom, 9.42 g/cm³", "Neighbours: La has 12 Pd at 3.06 Å [cuboctahedron]. Pd has 4 La at 3.06 Å and 8 Pd at 3.06 Å [cuboctahedron].", "Formation energy: −0.769 eV per atom, from double hcp La (space group P6_3/mmc, antiferromagnetic in LAK, unlike the real metal) and fcc Pd (space group Fm-3m, ferromagnetic in LAK, unlike the real metal).", "Magnetism: no moments. No lower state came from starting with parallel spins.", "Band gap (LAK): none, so it is a metal. The density of states at the Fermi level, averaged over about 0.1 eV, is 0.24 per eV per atom."]}, "run_times": {"this_calculation": ["VASP, LAK single point, 3 runs (4 atoms, light settings): from 41 s (54 k-points, spin-polarised) to 76 s (500 k-points, spin-polarised) on 4 vCPUs (AMD EPYC), summing to 2.6 min.", "The learned potential PET-OMat, finite-difference Hessian to precondition DFT's relaxation, 2 runs (4 atoms): 9 to 12 s each on 4 vCPUs (AMD EPYC).", "VASP, LAK relaxation (4 atoms, 256 k-points, 4 steps): 2.4 min on 4 vCPUs (AMD EPYC).", "VASP, LAK relaxation (4 atoms, 1,372 k-points, 3 steps): 1.9 min on 16 vCPUs (Intel Xeon).", "VASP, LAK single point with band energies (4 atoms, 9×9×9 k-mesh, bands at 68 k-points): 2.7 min on 4 vCPUs (AMD EPYC).", "Together these used 63 vCPU-minutes."]}}